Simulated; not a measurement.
{"formula": "WPd6Pt", "space_group": "Amm2", "property": "optical response and colour of a metal", "method": {"name": "r²SCAN", "program": "dft", "known_error": "In our tests on 21 metals, its reflectance near 633 nm missed the measured one by 4 percentage points in the median, but by 19 to 28 in copper, TiN and AuAl₂, and in an earlier test by 38 in VN."}, "notes": ["The spectrum is that of independent particles, without local fields or spin–orbit coupling. The free electrons' damping isn't calculated, but taken as 0.1 eV. The transitions between bands are smeared by 0.1 eV, and their lifetimes, which would smooth peaks and dips, are left out.", "A reflectance is a flat surface's at normal incidence, and the colour is that of its mirror reflection in daylight. They and ε are means over polarisations. The film is free-standing and has that mean ε, and the sunlight is AM1.5G. The sphere is far smaller than the wavelength, and a value for a range is a mean over photon energy.", "The lowest plasmon is taken as the first energy at which ε₁ rises through zero with an ε₂ under 2, or under 5 if that zero is sharp. The strongest peak of energy loss can lie far higher. Over 8 eV ε₁ often grazes zero, so the plasmon can be many eV wide, and another zero could have counted. Its energy hasn't been tested against measurement."], "structure": {"cell": {"a": 4.471, "b": 5.528, "c": 9.657}, "sites": [["W", "2a", 0, 0, 0], ["Pd", "2a", 0, 0, 0.4972], ["Pd", "2b", 0.5, 0, 0.3357], ["Pd", "4d", 0, 0.2489, 0.2472], ["Pd", "4e", 0.5, 0.2472, 0.0853], ["Pt", "2b", 0.5, 0, 0.8416]], "relaxed_in": "r²SCAN", "starting_structure": "a calculated one from the Alexandria database"}, "values": {"unscreened_plasma_energy_of_free_electrons_eV": 3.09, "least_unscreened_plasma_energy_over_polarisations_eV": 2.46, "polarisation_of_plasmon_and_onset": "along b", "lowest_plasmon_eV": 23.84, "interband_onset_eV": null, "reflectance_percent": {"450 nm": 61, "550 nm": 62, "633 nm": 62, "650 nm": 63}, "permittivity_at_633_nm": {"ε1": -3.7, "ε2": 29}, "interband_ε2": {"0.5 eV": 152, "0.75 eV": 101, "1 eV": 71, "1.25 eV": 43, "1.5 eV": 34, "2 eV": 29, "3 eV": 21, "5 eV": 6.4}, "plasmonic_quality_−ε1/ε2_at_633_nm": 0.13, "colour_CIELAB": {"L*": 83, "a*": -1, "b*": 1, "C*": 1}, "sunlight_absorbed_by_an_opaque_piece_percent": 32, "daylight_through_a_10_nm_film_percent": 14, "width_of_hyperbolic_range_eV": 0.0, "absorption_of_a_small_sphere_in_water_um2_per_um3": {"400 to 700 nm": 11, "700 to 1350 nm": 3.4}, "mean_interband_ε2_from_800_to_2500_nm": 75}, "ground_state": {"method": "r²SCAN", "program": "dft", "energy_above_hull_meV_per_atom": 82, "magnetic_order": "none"}, "notes_on_the_results": {"notes": ["The free electrons' plasma energy is 3.09 eV (2.5 along a, 3.7 along b and 3.0 along c). The plasmon is given for light polarised along b, where the crystal conducts best. That polarisation's ε₁ first rises through zero at 0.19 eV, but with an ε₂ of 319 that is too damped to count as a plasmon. The lowest zero that is sharp, or has little loss, is the plasmon at 23.84 eV.", "For light polarised along b, the ε₂ of the transitions between bands is already over 1 at 0.3 eV, the lowest energy that is looked at, so no onset is given. A clear window, in which it stays under 1 just above the plasmon, is looked for only where the plasmon lies under 5 eV.", "At 633 nm, by axis, ε is 0.36 + 38i along a, −7.1 + 24i along b and −4.3 + 25i along c. Depending on the polarisation, it reflects 63% along a, 63% along b and 60% along c, a contrast of 3 points.", "The absorption of a small sphere of it in water has no strong, clear peak between 0.5 and 5 eV, but rises to 80 μm² per μm³ by 5 eV. The sphere's plasmon needs ε₁ near −3.5 and a small ε₂.", "From 1.45 eV to 2.00 eV, ε₁ is negative for one polarisation and positive for another, and that is the widest of several such stretches. But to count as hyperbolic it has to be larger in size than ε₂ in both, and no such range is 0.05 eV wide. Within that stretch it comes nearest at 1.64 eV, where ε is 7.3 + 35i along a, −14 + 29i along b and −13 + 32i along c."]}, "run_times": {"this_property": ["r²SCAN single point with independent-particle optics (8 atoms, 504 k-points, 252-point k-mesh for the optics, 148 bands, k·p interpolation between the k-points): 4.9 min on 4 vCPUs (Intel Xeon)."]}}